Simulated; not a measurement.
{"formula": "LaScMgGe2", "space_group": "I-4m2", "property": "orbital make-up of the electronic states", "method": {"name": "r²SCAN, with Löwdin's projections of the states", "program": "our DFT code", "known_error": "In our tests on 61 crystals, our DFT code and VASP agreed within 0.05 eV on a centre and 1 point on a share nine times in ten, but another choice of orbitals often changes a share by 10 to 60% of itself, and typically moves a centre by 0.1 eV, or by 0.3 for an early metal's d and 0.7 for a metal's p."}, "notes": ["Our DFT code projects the states on free atoms' orbitals, made orthogonal by Löwdin's method, and our own script averages over energy, so counts and shares are approximate.", "A shell's centre is the mean energy of the middle 80% of its filled states, over all its element's atoms, and its marks are the means around their 10% and 90% points. Its count includes its share of the bonds, so a formally empty shell has one too.", "Energies are from the Fermi level, and states are counted down to −12 eV, or −17 for La 5d, Sc 3d, Ge 4s and Ge 4p. A shell may have gaps between its marks, so its centre is a mean and needn't be a level. Weight in a distant band can pull a mark far out, and the centre too.", "Densities of states are of both spins, and are converged to about 5%, except beside narrow peaks and in dips. Those at the Fermi level are averaged over about 0.1 eV, so beside a steep edge they take in its tail.", "The rest of the states lies in shells that aren't named, such as most elements' outer s, or in no orbital, as between the atoms. Most metals' empty p shells aren't projected on, so their neighbours' counts and shares take in part of that weight.", "The d shells of La and Sc are wide enough to take in part of the neighbours' states, so their weight in the filled states and at the Fermi level can be too high.", "The f shell of La is empty in the free atom, so its count is mixed in from other states, and its weight in the filled states and at the Fermi level depends much on the projection."], "values": {"filled_shells": {"La 5d": {"electrons_per_atom": 2.2, "centre_eV": -2.06, "lower_mark_eV": -7.0, "upper_mark_eV": -0.4}, "La 4f": {"electrons_per_atom": 0.2, "centre_eV": -1.48, "lower_mark_eV": -4.5, "upper_mark_eV": -0.3}, "Sc 3d": {"electrons_per_atom": 1.9, "centre_eV": -1.6, "lower_mark_eV": -5.0, "upper_mark_eV": -0.3}, "Ge 4s": {"electrons_per_atom": 1.5, "centre_eV": -8.62, "lower_mark_eV": -9.7, "upper_mark_eV": -5.5}, "Ge 4p": {"electrons_per_atom": 3.4, "centre_eV": -2.44, "lower_mark_eV": -4.7, "upper_mark_eV": -1.0}}, "states_at_the_fermi_level_per_eV_per_atom": 0.29, "mean_states_per_eV_per_atom_in_ranges_from_the_fermi_level": {"−1.5 to 0 eV": 0.49, "−0.3 to 0 eV": 0.31, "0 to 0.3 eV": 0.33, "0 to 1.5 eV": 0.64}, "shares_at_the_fermi_level_percent": {"Sc 3d": 34, "La 5d": 33, "Ge 4p": 17, "La 4f": 4, "Ge 4s": 2, "the rest": 11}, "states_at_the_fermi_level_per_eV_per_atom_of_its_element": {"La 5d": 0.48, "La 4f": 0.051, "Sc 3d": 0.49, "Ge 4s": 0.011, "Ge 4p": 0.12}}, "structure": {"cell": {"a": 4.383, "c": 11.911}, "sites": [["La", "2a", 0, 0, 0], ["Sc", "2c", 0, 0.5, 0.25], ["Mg", "2d", 0, 0.5, 0.75], ["Ge", "4e", 0, 0, 0.3894]], "relaxed_in": "r²SCAN", "starting_structure": "a calculated one from the Alexandria database"}, "ground_state": {"method": "r²SCAN", "program": "our DFT code", "energy_above_hull_meV_per_atom": 39, "magnetic_order": "none"}, "notes_on_the_results": {"notes": ["Within 1.5 eV of the Fermi level the density of states, per eV and atom and averaged over about 0.1 eV, is highest (1.29) at +1.20 eV. Within 1.5 eV of the Fermi level it is lowest (0.28) at −0.05 eV."]}, "run_times": {"this_property": ["Our DFT code, r²SCAN single point with density of states (5 atoms, 9×9×9 k-mesh, 16×16×16 k-mesh for the density of states): 63 s on 4 vCPUs (AMD EPYC)."]}}